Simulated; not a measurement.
{"formula": "Li4GeV2SiO10", "space_group": "P-4m2", "property": "Bader charges", "method": {"name": "r²SCAN+U (U = 1 eV on V), with Bader's analysis of the density", "program": "our DFT code", "known_error": "In our tests on over 100 crystals, our DFT code's and VASP's mean charges of an element differed by 0.01 e in the median, and by about 0.3 e at most, in perchlorates, where our DFT code's match a calculation with all the electrons."}, "notes": ["Sites are numbered by element in the order of the structure's list, and are given only where an element's atoms differ by 0.05 e or more.", "A Bader charge is not an oxidation state: in a salt it's usually smaller, and in an alloy it also counts how the atoms share the space.", "Our own script averages the atoms' charges, and gives any maximum of the density on a bond between two like atoms of a non-metal or metalloid to those atoms.", "The remaining notes are on the crystal's structure and ground state.", "r²SCAN+U can choose the wrong magnetic order, or give one to a crystal that really has none.", "A U can give moments to a compound with one d electron that really has none, as it does the metal SrVO₃, and VO₂, whose ions really pair."], "structure": {"cell": {"a": 6.42, "c": 4.488}, "sites": [["Li", "4h", 0.2447, 0.2447, 0], ["Ge", "1c", 0.5, 0.5, 0.5], ["V", "2g", 0, 0.5, 0.4104], ["Si", "1d", 0, 0, 0.5], ["O", "2g", 0, 0.5, 0.7751], ["O", "4j", 0.2048, 0, 0.7162], ["O", "4k", 0.2843, 0.5, 0.2628]], "relaxed_in": "r²SCAN+U (U = 1 eV on V)", "starting_structure": "a calculated one from the Materials Project"}, "values": {"mean_charges_e": {"Li": 0.91, "Ge": 2.47, "V": 2.15, "Si": 3.31, "O": -1.37}, "charges_of_unlike_sites_e": {"O1": -1.06, "O2": -1.57, "O3": -1.34}, "mean_basin_volumes_Å3": {"Li": 3.1, "Ge": 7.5, "V": 7.5, "Si": 2.8, "O": 14.7}}, "ground_state": {"method": "r²SCAN+U", "program": "our DFT code", "energy_above_hull_meV_per_atom": 3, "magnetic_order": "antiferromagnetic"}, "run_times": {"this_property": ["Our DFT code, r²SCAN+U single point with Bader charges (36 atoms, 96 k-points, spin-polarised): 42 s on 16 vCPUs (AMD EPYC)."]}}